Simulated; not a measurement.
{"formula": "Sr2PdPt", "space_group": "Fm-3m", "property": "Bader charges", "method": {"name": "r²SCAN, with Bader's analysis of the density", "program": "our DFT code", "known_error": "In our tests on over 100 crystals, our DFT code's and VASP's mean charges of an element differed by 0.01 e in the median, and by about 0.3 e at most, in perchlorates, where our DFT code's match a calculation with all the electrons."}, "notes": ["A Bader charge is not an oxidation state: in a salt it's usually smaller, and in an alloy it also counts how the atoms share the space.", "Our own script averages the atoms' charges, and gives any maximum of the density on a bond between two like atoms of a non-metal or metalloid to those atoms.", "Electrons between the atoms, as in an electride, count as an atom's unless the density has a maximum there.", "The values leave out spin–orbit coupling."], "values": {"mean_charges_e": {"Sr": 1.33, "Pd": -1.1, "Pt": -1.56}, "mean_basin_volumes_Å3": {"Sr": 18.2, "Pd": 29.2, "Pt": 33.5}}, "structure": {"cell": {"a": 7.348}, "sites": [["Sr", "8c", 0.25, 0.25, 0.25], ["Pd", "4a", 0, 0, 0], ["Pt", "4b", 0.5, 0.5, 0.5]], "relaxed_in": "r²SCAN", "starting_structure": "a calculated one from the Alexandria database"}, "ground_state": {"method": "r²SCAN", "program": "our DFT code", "energy_above_hull_meV_per_atom": 72, "magnetic_order": "none"}, "notes_on_the_results": {"notes": ["The remaining notes are on the crystal's structure and ground state.", "Another structure of this formula, one from Alexandria in space group P2_1/m, lies 65 meV per atom below the crystal."]}, "run_times": {"this_property": ["Our DFT code, r²SCAN single point with Bader charges (4 atoms, 13×13×13 k-mesh): 16 s on 4 vCPUs (Intel Xeon)."]}}